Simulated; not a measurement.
{"material": "IrGa on c-BN(001)", "family": "contacts to nitride semiconductors", "design": {"semiconductor": "c-BN", "face": "(001)", "contact": "IrGa"}, "name": "IrGa on c-BN(001)", "semiconductor": "c-BN", "semiconductor_face": "(001)", "contact": "IrGa", "contact_structure": "relaxed from COD 1523837", "contact_space_group": "Pm-3m", "spin": "none, so any magnetic order is left out", "terminating_element": null, "segregated_element": null, "method": "Periodic cells of alternating semiconductor and contact, each with two interfaces and its own orientation of the contact, which takes the strain. The learned potential PET-MAD chose each cell's endings and arrangement. Our DFT code then relaxed all but the semiconductor's middle in r²SCAN (PAW, 480 eV). A barrier joins r²SCAN's Fermi level to the bulk's HSE06 band edges through the electrostatic potential in that middle, with spin–orbit coupling in the valence edge. It and the interface energy are means of the cell's two interfaces. The interface energy is against the bulk semiconductor and the strained contact, whose strain energy is the learned potential's, at the chemical potentials given, which are in the middle of any range that is left free, and against the pure element for any added atoms. That with no reservoir has each cell at the potentials that favour it least, of those that the two crystals allow. A relaxation has settled once its forces are under 0.12 eV/Å and the next step promises under 0.03 eV, or once they are under 0.35 eV/Å and two steps have gained under 0.03 eV.", "check_against_measurements": {"summary": "This method failed its comparison with measurements on such contacts. Against published electron barriers of 13 contacts on GaN and AlN, it was 1.16 eV off (root mean square), though studies of n-type and p-type layers differ by more than that among themselves. Within one study, the difference between two contacts was 1.00 eV off, which is worse than the 0.42 eV of predicting none. AlGaN₂, BN, most compounds and interface energies are unchecked. That comparison came before the search was made to favour stoichiometric faces, and a rerun of most of its cases was still worse than predicting none. The calculated gaps of GaN and AlN are 3.15 and 5.61 eV, against a measured 3.43 (Liu et al., MRS Proceedings) and 6.02 (Physical Review B 82, 075208, 2010). So these values are this method's, and aren't known to be a real contact's.", "properties": {}}, "notes": ["every interface is clean and at 0 K; the search lets the outer 3 to 4 Å of each crystal mix, which for a reactive metal can take up most or all of the contact, as that may be only 11 Å thick", "the search is short and can miss the lowest arrangement, and the barriers have no image lowering or band bending", "the k-mesh is shifted to leave out the zone's centre, so states at a band's very edge aren't sampled; a negative barrier means that the Fermi level lies in the band, and its size is rough", "VASP supplied the band edges' small steps from the k-mesh to the true extrema, and the spin–orbit shift", "in choosing the cells, any more or less N than a stoichiometric face has was priced at whichever end of the semiconductor's range of chemical potentials favours it least"], "caution": "Some of these results are doubtful; see the notes after them.", "electron_barrier_eV": 3.38, "hole_barrier_eV": 2.4, "hse06_band_gap_eV": 5.78, "interface_energy_J_per_m2": 3.95, "interface_energy_with_no_reservoir_J_per_m2": 4.32, "values_are": "means over the cells", "cells_without_a_result": 0, "barrier_standard_error_eV": 0.38, "barrier_standard_error_is": "from these cells' scatter", "chemical_potentials_against_the_elements_eV": {"B": -1.32, "N": -1.32, "Ir": -0.43, "Ga": -0.43}, "cells": [{"contact_face": "(110)", "contact_strains_percent": [3.4, -2.5], "area_angstrom2": 39.2, "formula": "B52Ga21Ir19N52", "electron_barrier_eV": 3.37, "hole_barrier_eV": 2.41, "interface_energy_J_per_m2": 4.27, "rough_electron_barriers_at_the_semiconductors_upper_and_lower_faces_from_the_field_in_its_middle_eV": [2.61, 4.13], "k_mesh": [6, 4, 1], "largest_force_eV_per_angstrom": 0.274, "relaxation_settled": true, "thickest_mixed_layer_angstrom": 0.0, "contact_atoms": 40, "contact_atoms_over_3.6_angstrom_from_the_semiconductors": 26, "structure_from_the_learned_potential": {"lattice_angstrom": [[5.11, 0.0, 0.0], [0.0, 7.665, 0.0], [-1.111, -3.805, 31.172]], "species": ["Ga", "Ga", "Ir", "Ga", "Ir", "Ir", "Ir", "Ir", "Ir", "Ga", "Ga", "Ga", "B", "B", "B", "N", "N", "N", "N", "N", "N", "B", "B", "B", "B", "B", "B", "N", "N", "N", "N", "N", "N", "B", "B", "B", "B", "B", "B", "N", "N", "N", "N", "N", "N", "B", "B", "B", "B", "B", "B", "N", "N", "N", "N", "N", "N", "B", "B", "B", "B", "B", "B", "N", "N", "N", "N", "N", "N", "B", "B", "B", "B", "B", "B", "N", "N", "N", "N", "N", "N", "B", "B", "B", "B", "B", "B", "N", "N", "N", "N", "N", "N", "B", "B", "B", "B", "B", "B", "N", "N", "N", "N", "N", "N", "B", "B", "B", "B", "B", "B", "N", "N", "N", "N", "B", "Ir", "Ga", "Ga", "Ga", "Ir", "Ir", "Ir", "Ga", "Ga", "Ga", "Ir", "Ga", "Ir", "Ga", "Ir", "Ga", "Ir", "Ga", "Ir", "Ga", "Ir", "Ga", "Ir", "Ga", "Ir", "Ga", "Ir", "Ga"], "cartesian_positions_angstrom": [[2.181, 3.671, -11.164], [0.959, 6.273, -11.075], [1.679, 1.138, -11.322], [4.233, 1.394, -10.938], [3.572, 6.414, -11.107], [4.557, 3.979, -9.946], [2.25, 5.182, -9.098], [0.274, 0.076, -9.075], [2.527, 2.345, -9.039], [2.696, 7.579, -8.084], [5.086, 2.461, -7.913], [0.032, 5.22, -7.841], [2.479, 5.086, -7.099], [2.552, 2.545, -7.057], [0.032, 0.01, -7.059], [5.103, 3.83, -6.362], [2.568, 6.314, -6.311], [2.553, 3.83, -6.31], [2.563, 1.335, -6.264], [5.104, 1.234, -6.286], [-0.001, 6.448, -6.282], [3.886, 3.832, -5.435], [1.217, 3.826, -5.434], [3.83, 6.388, -5.411], [1.284, 1.275, -5.412], [1.288, 6.388, -5.415], [3.831, 1.282, -5.402], [1.267, 5.105, -4.517], [3.845, 5.109, -4.512], [1.262, 2.556, -4.509], [3.846, 2.564, -4.502], [1.287, -0.005, -4.507], [3.823, 7.664, -4.501], [2.555, 0.0, -3.607], [2.555, 2.564, -3.616], [2.556, 5.102, -3.618], [5.111, -0.001, -3.61], [5.11, 2.556, -3.606], [5.113, 5.11, -3.61], [2.555, 1.278, -2.71], [2.555, 3.832, -2.71], [2.555, 6.387, -2.71], [5.11, 1.278, -2.71], [5.11, 3.832, -2.71], [5.11, 6.387, -2.71], [3.832, 6.387, -1.807], [3.832, 1.278, -1.807], [3.832, 3.832, -1.807], [1.278, 6.387, -1.807], [1.278, 1.278, -1.807], [1.278, 3.832, -1.807], [3.832, 7.665, -0.903], [3.832, 2.555, -0.903], [3.832, 5.11, -0.903], [1.278, 7.665, -0.903], [1.278, 2.555, -0.903], [1.278, 5.11, -0.903], [0.0, 5.11, 0.0], [0.0, 0.0, 0.0], [0.0, 2.555, 0.0], [2.555, 5.11, 0.0], [2.555, 0.0, 0.0], [2.555, 2.555, 0.0], [0.0, 6.387, 0.903], [0.0, 1.278, 0.903], [0.0, 3.832, 0.903], [2.555, 6.387, 0.903], [2.555, 1.278, 0.903], [2.555, 3.832, 0.903], [1.278, 3.832, 1.807], [1.278, 6.387, 1.807], [1.278, 1.278, 1.807], [3.832, 3.832, 1.807], [3.832, 6.387, 1.807], [3.832, 1.278, 1.807], [1.278, 5.11, 2.71], [1.278, 7.665, 2.71], [1.278, 2.555, 2.71], [3.832, 5.11, 2.71], [3.832, 7.665, 2.71], [3.832, 2.555, 2.71], [2.556, 2.558, 3.611], [2.563, 5.1, 3.61], [2.556, 0.007, 3.607], [0.0, 2.552, 3.598], [-0.008, 5.113, 3.603], [0.0, 0.006, 3.595], [-0.001, 3.829, 4.507], [5.103, 6.4, 4.501], [5.111, 1.275, 4.503], [2.556, 6.387, 4.512], [2.563, 1.284, 4.524], [2.559, 3.821, 4.53], [1.277, 6.411, 5.378], [1.276, 1.276, 5.395], [3.825, 6.413, 5.386], [3.848, 3.821, 5.415], [1.267, 3.831, 5.402], [3.849, 1.277, 5.412], [1.271, 7.65, 6.301], [1.268, 2.571, 6.305], [3.828, 5.097, 6.301], [1.26, 5.115, 6.312], [3.843, 0.016, 6.329], [3.887, 2.548, 6.372], [5.088, 5.36, 6.993], [0.059, 2.335, 7.188], [2.538, 0.033, 7.218], [0.025, 7.668, 7.238], [2.565, 2.596, 7.248], [2.564, 5.088, 7.285], [2.416, 1.304, 8.009], [2.565, 3.854, 8.076], [5.033, 6.288, 8.088], [2.61, 6.408, 8.142], [3.837, 6.518, 8.925], [0.522, 1.364, 9.029], [1.322, 3.659, 9.482], [1.236, 6.434, 9.518], [3.308, 1.528, 9.638], [4.163, 7.147, 10.849], [0.758, 4.96, 11.492], [2.313, 2.52, 11.64], [3.284, 4.903, 11.432], [4.887, 2.43, 11.53], [1.681, 7.685, 11.616], [2.421, 6.318, 13.69], [4.943, 6.33, 13.561], [4.065, 3.775, 13.664], [1.498, 3.784, 13.72], [0.625, 1.145, 13.68], [3.234, 1.173, 13.66], [0.634, 5.049, 15.763], [3.196, 5.03, 15.819], [2.372, 2.462, 15.767], [4.923, 2.474, 15.792], [4.094, 7.604, 15.828], [1.54, 7.588, 15.805], [4.078, 3.703, 17.825], [1.561, 3.748, 17.929], [0.712, 1.235, 17.918], [3.284, 1.122, 18.186], [2.366, 6.362, 17.923], [4.861, 6.297, 17.919]]}, "structure_relaxed_in_r2scan": {"lattice_angstrom": [[5.11, 0.0, 0.0], [0.0, 7.665, 0.0], [-1.164, -3.729, 31.222]], "species": ["Ga", "Ga", "Ir", "Ga", "Ir", "Ir", "Ir", "Ir", "Ir", "Ga", "Ga", "Ga", "B", "B", "B", "N", "N", "N", "N", "N", "N", "B", "B", "B", "B", "B", "B", "N", "N", "N", "N", "N", "N", "B", "B", "B", "B", "B", "B", "N", "N", "N", "N", "N", "N", "B", "B", "B", "B", "B", "B", "N", "N", "N", "N", "N", "N", "B", "B", "B", "B", "B", "B", "N", "N", "N", "N", "N", "N", "B", "B", "B", "B", "B", "B", "N", "N", "N", "N", "N", "N", "B", "B", "B", "B", "B", "B", "N", "N", "N", "N", "N", "N", "B", "B", "B", "B", "B", "B", "N", "N", "N", "N", "N", "N", "B", "B", "B", "B", "B", "B", "N", "N", "N", "N", "B", "Ir", "Ga", "Ga", "Ga", "Ir", "Ir", "Ir", "Ga", "Ga", "Ga", "Ir", "Ga", "Ir", "Ga", "Ir", "Ga", "Ir", "Ga", "Ir", "Ga", "Ir", "Ga", "Ir", "Ga", "Ir", "Ga", "Ir", "Ga"], "cartesian_positions_angstrom": [[2.621, 3.697, -11.239], [0.999, 6.24, -11.093], [1.833, 1.047, -11.333], [4.347, 1.502, -10.898], [3.62, 6.284, -11.192], [4.845, 3.921, -9.914], [2.315, 5.171, -9.108], [0.273, 0.064, -9.093], [2.167, 2.436, -9.097], [2.657, 7.651, -7.956], [5.097, 2.478, -7.836], [0.055, 5.243, -7.845], [2.5, 5.086, -7.112], [2.491, 2.568, -7.115], [0.01, 0.009, -7.082], [5.09, 3.843, -6.356], [2.565, 6.317, -6.32], [2.555, 3.828, -6.316], [2.566, 1.345, -6.317], [5.098, 1.222, -6.287], [0.001, 6.457, -6.291], [3.87, 3.834, -5.436], [1.22, 3.832, -5.44], [3.832, 6.386, -5.417], [1.279, 1.278, -5.42], [1.279, 6.388, -5.417], [3.827, 1.286, -5.411], [1.269, 5.107, -4.519], [3.838, 5.111, -4.512], [1.268, 2.559, -4.52], [3.837, 2.558, -4.507], [1.294, -0.0, -4.515], [3.817, 7.669, -4.51], [2.556, 0.0, -3.611], [2.552, 2.561, -3.619], [2.554, 5.105, -3.62], [5.109, 0.0, -3.619], [5.11, 2.556, -3.615], [5.11, 5.11, -3.615], [2.555, 1.278, -2.71], [2.555, 3.832, -2.71], [2.555, 6.387, -2.71], [5.11, 1.278, -2.71], [5.11, 3.832, -2.71], [5.11, 6.387, -2.71], [3.832, 6.387, -1.807], [3.832, 1.278, -1.807], [3.832, 3.832, -1.807], [1.278, 6.387, -1.807], [1.278, 1.278, -1.807], [1.278, 3.832, -1.807], [3.832, 7.665, -0.903], [3.832, 2.555, -0.903], [3.832, 5.11, -0.903], [1.278, 7.665, -0.903], [1.278, 2.555, -0.903], [1.278, 5.11, -0.903], [0.0, 5.11, 0.0], [0.0, 0.0, 0.0], [0.0, 2.555, 0.0], [2.555, 5.11, 0.0], [2.555, 0.0, 0.0], [2.555, 2.555, 0.0], [0.0, 6.387, 0.903], [0.0, 1.278, 0.903], [0.0, 3.832, 0.903], [2.555, 6.387, 0.903], [2.555, 1.278, 0.903], [2.555, 3.832, 0.903], [1.278, 3.832, 1.807], [1.278, 6.387, 1.807], [1.278, 1.278, 1.807], [3.832, 3.832, 1.807], [3.832, 6.387, 1.807], [3.832, 1.278, 1.807], [1.278, 5.11, 2.71], [1.278, 7.665, 2.71], [1.278, 2.555, 2.71], [3.832, 5.11, 2.71], [3.832, 7.665, 2.71], [3.832, 2.555, 2.71], [2.556, 2.552, 3.608], [2.558, 5.105, 3.611], [2.555, 0.008, 3.605], [-0.002, 2.554, 3.604], [-0.004, 5.106, 3.604], [-0.0, 0.006, 3.604], [-0.007, 3.829, 4.507], [5.104, 6.393, 4.504], [5.116, 1.277, 4.513], [2.557, 6.393, 4.511], [2.553, 1.281, 4.525], [2.558, 3.82, 4.525], [1.279, 6.403, 5.389], [1.278, 1.27, 5.416], [3.823, 6.417, 5.399], [3.846, 3.81, 5.423], [1.259, 3.824, 5.41], [3.841, 1.279, 5.426], [1.27, 7.641, 6.315], [1.262, 2.564, 6.309], [3.821, 5.093, 6.292], [1.261, 5.109, 6.317], [3.837, 0.022, 6.342], [3.876, 2.545, 6.378], [5.079, 5.33, 6.996], [0.053, 2.342, 7.215], [2.531, 0.032, 7.248], [0.025, 7.652, 7.247], [2.554, 2.598, 7.273], [2.562, 5.089, 7.3], [2.419, 1.307, 8.047], [2.568, 3.86, 8.096], [5.028, 6.264, 8.067], [2.605, 6.402, 8.146], [3.837, 6.501, 8.927], [0.537, 1.384, 9.03], [1.39, 3.677, 9.548], [1.213, 6.476, 9.504], [3.322, 1.457, 9.685], [4.168, 7.088, 10.84], [0.881, 5.064, 11.56], [2.313, 2.541, 11.688], [3.409, 4.834, 11.444], [4.905, 2.417, 11.481], [1.73, 7.698, 11.586], [2.478, 6.375, 13.713], [4.985, 6.36, 13.564], [4.167, 3.745, 13.679], [1.589, 3.829, 13.727], [0.677, 1.149, 13.68], [3.286, 1.193, 13.651], [0.72, 5.068, 15.765], [3.298, 5.04, 15.8], [2.432, 2.497, 15.773], [4.998, 2.473, 15.802], [4.152, 7.616, 15.838], [1.598, 7.6, 15.822], [4.169, 3.704, 17.835], [1.636, 3.756, 17.929], [0.77, 1.214, 17.912], [3.351, 1.157, 18.102], [2.451, 6.288, 17.895], [4.943, 6.353, 18.008]]}}, {"contact_face": "(100)", "contact_strains_percent": [-5.6, -5.6], "area_angstrom2": 32.6, "formula": "B46Ga20Ir16N47", "electron_barrier_eV": 2.73, "hole_barrier_eV": 3.05, "interface_energy_J_per_m2": 4.12, "rough_electron_barriers_at_the_semiconductors_upper_and_lower_faces_from_the_field_in_its_middle_eV": [2.23, 3.23], "k_mesh": [6, 6, 1], "largest_force_eV_per_angstrom": 0.309, "relaxation_settled": false, "thickest_mixed_layer_angstrom": 0.0, "contact_atoms": 36, "contact_atoms_over_3.6_angstrom_from_the_semiconductors": 22, "structure_from_the_learned_potential": {"lattice_angstrom": [[2.555, 5.11, 0.0], [-5.11, 2.555, 0.0], [-1.92, -0.62, 32.895]], "species": ["Ga", "Ga", "Ga", "Ga", "Ir", "Ir", "Ir", "Ir", "Ga", "Ga", "Ga", "Ga", "B", "N", "N", "N", "N", "B", "B", "B", "B", "B", "N", "N", "N", "N", "N", "B", "B", "B", "B", "B", "N", "N", "N", "N", "N", "B", "B", "B", "B", "B", "N", "N", "N", "N", "N", "B", "B", "B", "B", "B", "N", "N", "N", "N", "N", "B", "B", "B", "B", "B", "N", "N", "N", "N", "N", "B", "B", "B", "B", "B", "N", "N", "N", "N", "N", "B", "B", "B", "B", "B", "N", "N", "N", "N", "N", "B", "B", "B", "B", "B", "N", "N", "N", "N", "N", "B", "B", "B", "B", "B", "N", "N", "N", "Ga", "Ga", "Ga", "Ga", "Ir", "Ir", "Ir", "Ir", "Ga", "Ga", "Ga", "Ga", "Ir", "Ir", "Ir", "Ir", "Ga", "Ga", "Ga", "Ga", "Ir", "Ir", "Ir", "Ir"], "cartesian_positions_angstrom": [[-3.161, 5.754, -13.274], [-1.955, 1.913, -13.276], [-0.638, 4.503, -13.269], [-4.481, 3.166, -13.268], [1.271, 5.108, -11.733], [-2.561, 3.832, -11.734], [-0.006, 2.554, -11.469], [-1.286, 6.388, -10.9], [-1.613, 1.557, -9.856], [1.601, 3.552, -9.854], [-4.051, 3.58, -9.788], [-1.07, 4.086, -9.791], [-1.28, 6.389, -8.891], [-1.307, 2.482, -8.164], [1.306, 2.637, -8.163], [-3.901, 2.511, -8.092], [-1.216, 5.152, -8.092], [-0.0, 2.552, -7.372], [-2.504, 2.558, -7.262], [-2.612, 5.106, -7.258], [-4.856, 2.551, -7.005], [-0.266, 5.114, -7.001], [-0.009, 1.27, -6.336], [0.002, 3.836, -6.341], [-2.557, 3.831, -6.336], [-2.537, 1.27, -6.299], [-2.58, 6.392, -6.299], [-1.303, 3.824, -5.396], [-3.81, 3.838, -5.397], [-1.269, 1.271, -5.394], [1.262, 3.84, -5.395], [-1.281, 6.386, -5.344], [1.274, 2.556, -4.522], [-1.281, 2.551, -4.519], [1.28, 5.109, -4.512], [-1.286, 5.101, -4.504], [-3.831, 2.559, -4.505], [0.004, 5.111, -3.595], [-2.555, 2.555, -3.59], [-2.56, 5.11, -3.59], [-0.004, -0.0, -3.591], [-0.002, 2.557, -3.603], [0.0, 6.387, -2.71], [-2.555, 3.832, -2.71], [-2.555, 6.387, -2.71], [0.0, 1.278, -2.71], [0.0, 3.832, -2.71], [1.278, 3.832, -1.807], [-1.278, 1.278, -1.807], [-1.278, 3.832, -1.807], [-1.278, 6.387, -1.807], [-3.832, 3.832, -1.807], [1.278, 5.11, -0.903], [-1.278, 2.555, -0.903], [-1.278, 5.11, -0.903], [-3.832, 2.555, -0.903], [-3.832, 5.11, -0.903], [-2.555, 5.11, 0.0], [0.0, 0.0, 0.0], [0.0, 2.555, 0.0], [0.0, 5.11, 0.0], [-2.555, 2.555, 0.0], [-2.555, 6.387, 0.903], [0.0, 1.278, 0.903], [0.0, 3.832, 0.903], [0.0, 6.387, 0.903], [-2.555, 3.832, 0.903], [-1.278, 3.832, 1.807], [-1.278, 6.387, 1.807], [-3.832, 3.832, 1.807], [1.278, 3.832, 1.807], [-1.278, 1.278, 1.807], [-1.278, 5.11, 2.71], [-3.832, 2.555, 2.71], [-3.832, 5.11, 2.71], [1.278, 5.11, 2.71], [-1.278, 2.555, 2.71], [0.001, 2.556, 3.605], [0.001, 5.109, 3.597], [-2.553, 2.559, 3.6], [-2.554, 5.102, 3.6], [-0.002, -0.007, 3.599], [0.007, 1.269, 4.511], [-0.008, 3.839, 4.518], [-2.558, 6.367, 4.508], [-2.549, 1.288, 4.508], [-2.556, 3.831, 4.531], [-1.277, 6.381, 5.373], [1.261, 3.804, 5.374], [-1.256, 1.294, 5.376], [-3.841, 3.815, 5.413], [-1.272, 3.842, 5.414], [1.278, 5.104, 6.296], [-1.274, 5.113, 6.321], [-3.838, 2.541, 6.32], [-1.243, 2.546, 6.344], [1.247, 2.551, 6.342], [-0.005, 5.364, 7.07], [-2.551, 7.399, 7.072], [0.002, 2.557, 7.187], [-2.509, 2.567, 7.322], [-2.6, 5.09, 7.322], [-2.558, 3.828, 8.059], [0.101, 6.296, 8.131], [-2.65, 6.465, 8.126], [0.01, 2.594, 9.434], [1.26, 5.163, 9.556], [-1.293, 6.406, 9.621], [-2.56, 3.848, 9.892], [-4.576, 3.214, 11.114], [-0.557, 4.498, 11.128], [-3.229, 5.755, 11.4], [-1.907, 1.956, 11.411], [-1.291, 6.412, 12.936], [-2.566, 3.861, 12.971], [-0.006, 2.576, 12.998], [1.272, 5.129, 13.008], [-1.933, 1.935, 14.648], [-4.471, 3.214, 14.629], [-0.655, 4.496, 14.618], [-3.194, 5.773, 14.663], [-2.561, 3.84, 16.31], [-0.021, 2.573, 16.293], [-1.271, 6.413, 16.308], [1.268, 5.146, 16.301], [-1.922, 1.936, 18.001], [-4.48, 3.214, 17.998], [-0.646, 4.49, 17.973], [-3.203, 5.769, 17.926]]}, "structure_relaxed_in_r2scan": {"lattice_angstrom": [[2.555, 5.11, 0.0], [-5.11, 2.555, 0.0], [-1.919, -0.632, 32.722]], "species": ["Ga", "Ga", "Ga", "Ga", "Ir", "Ir", "Ir", "Ir", "Ga", "Ga", "Ga", "Ga", "B", "N", "N", "N", "N", "B", "B", "B", "B", "B", "N", "N", "N", "N", "N", "B", "B", "B", "B", "B", "N", "N", "N", "N", "N", "B", "B", "B", "B", "B", "N", "N", "N", "N", "N", "B", "B", "B", "B", "B", "N", "N", "N", "N", "N", "B", "B", "B", "B", "B", "N", "N", "N", "N", "N", "B", "B", "B", "B", "B", "N", "N", "N", "N", "N", "B", "B", "B", "B", "B", "N", "N", "N", "N", "N", "B", "B", "B", "B", "B", "N", "N", "N", "N", "N", "B", "B", "B", "B", "B", "N", "N", "N", "Ga", "Ga", "Ga", "Ga", "Ir", "Ir", "Ir", "Ir", "Ga", "Ga", "Ga", "Ga", "Ir", "Ir", "Ir", "Ir", "Ga", "Ga", "Ga", "Ga", "Ir", "Ir", "Ir", "Ir"], "cartesian_positions_angstrom": [[-3.177, 5.732, -13.134], [-1.93, 1.937, -13.137], [-0.646, 4.485, -13.134], [-4.461, 3.185, -13.135], [1.279, 5.112, -11.715], [-2.553, 3.833, -11.655], [0.002, 2.557, -11.301], [-1.276, 6.388, -10.869], [-1.522, 1.3, -9.618], [1.524, 3.814, -9.618], [-3.927, 3.706, -9.62], [-1.18, 3.959, -9.619], [-1.276, 6.387, -8.877], [-1.323, 2.547, -8.141], [1.323, 2.572, -8.142], [-3.888, 2.496, -8.074], [-1.213, 5.167, -8.074], [0.0, 2.556, -7.328], [-2.536, 2.566, -7.232], [-2.569, 5.103, -7.241], [-5.074, 2.55, -7.147], [-0.029, 5.11, -7.146], [-0.007, 1.278, -6.334], [0.013, 3.828, -6.328], [-2.549, 3.839, -6.32], [-2.529, 1.276, -6.302], [-2.571, 6.384, -6.302], [-1.275, 3.83, -5.426], [-3.828, 3.83, -5.431], [-1.267, 1.288, -5.412], [1.277, 3.827, -5.41], [-1.272, 6.39, -5.412], [1.281, 2.546, -4.514], [-1.271, 2.561, -4.505], [1.278, 5.114, -4.504], [-1.28, 5.11, -4.516], [-3.831, 2.557, -4.51], [-0.001, 5.111, -3.618], [-2.554, 2.556, -3.616], [-2.553, 5.108, -3.616], [0.0, -0.001, -3.615], [0.007, 2.555, -3.617], [0.0, 6.387, -2.71], [-2.555, 3.832, -2.71], [-2.555, 6.387, -2.71], [0.0, 1.278, -2.71], [0.0, 3.832, -2.71], [1.278, 3.832, -1.807], [-1.278, 1.278, -1.807], [-1.278, 3.832, -1.807], [-1.278, 6.387, -1.807], [-3.832, 3.832, -1.807], [1.278, 5.11, -0.903], [-1.278, 2.555, -0.903], [-1.278, 5.11, -0.903], [-3.832, 2.555, -0.903], [-3.832, 5.11, -0.903], [-2.555, 5.11, 0.0], [0.0, 0.0, 0.0], [0.0, 2.555, 0.0], [0.0, 5.11, 0.0], [-2.555, 2.555, 0.0], [-2.555, 6.387, 0.903], [0.0, 1.278, 0.903], [0.0, 3.832, 0.903], [0.0, 6.387, 0.903], [-2.555, 3.832, 0.903], [-1.278, 3.832, 1.807], [-1.278, 6.387, 1.807], [-3.832, 3.832, 1.807], [1.278, 3.832, 1.807], [-1.278, 1.278, 1.807], [-1.278, 5.11, 2.71], [-3.832, 2.555, 2.71], [-3.832, 5.11, 2.71], [1.278, 5.11, 2.71], [-1.278, 2.555, 2.71], [0.0, 2.558, 3.603], [0.002, 5.111, 3.601], [-2.555, 2.557, 3.609], [-2.556, 5.106, 3.61], [-0.001, 0.007, 3.601], [0.004, 1.28, 4.505], [-0.005, 3.837, 4.506], [-2.564, 6.384, 4.502], [-2.546, 1.284, 4.506], [-2.558, 3.83, 4.526], [-1.279, 6.392, 5.39], [1.257, 3.816, 5.394], [-1.255, 1.302, 5.394], [-3.842, 3.83, 5.432], [-1.274, 3.843, 5.429], [1.28, 5.114, 6.296], [-1.274, 5.125, 6.319], [-3.838, 2.547, 6.32], [-1.248, 2.558, 6.341], [1.243, 2.562, 6.345], [-0.006, 5.367, 7.074], [-2.549, 7.416, 7.083], [-0.004, 2.562, 7.222], [-2.506, 2.576, 7.335], [-2.606, 5.11, 7.336], [-2.554, 3.843, 8.07], [0.097, 6.296, 8.13], [-2.66, 6.49, 8.137], [0.005, 2.571, 9.489], [1.271, 5.132, 9.625], [-1.282, 6.398, 9.638], [-2.553, 3.837, 9.905], [-4.551, 3.205, 11.123], [-0.564, 4.485, 11.123], [-3.202, 5.743, 11.445], [-1.918, 1.945, 11.469], [-1.283, 6.396, 12.958], [-2.556, 3.847, 12.987], [-0.001, 2.565, 12.982], [1.277, 5.119, 12.997], [-1.918, 1.927, 14.77], [-4.471, 3.2, 14.525], [-0.639, 4.484, 14.52], [-3.195, 5.757, 14.744], [-2.555, 3.846, 16.288], [0.001, 2.567, 16.284], [-1.282, 6.392, 16.285], [1.277, 5.116, 16.288], [-1.917, 1.927, 18.052], [-4.472, 3.203, 17.829], [-0.639, 4.48, 17.83], [-3.195, 5.756, 18.046]]}}, {"contact_face": "(100)", "contact_strains_percent": [6.8, 6.8], "area_angstrom2": 52.2, "formula": "B72Ga23Ir20N72", "electron_barrier_eV": 4.04, "hole_barrier_eV": 1.74, "interface_energy_J_per_m2": 3.46, "k_mesh": [4, 4, 1], "largest_force_eV_per_angstrom": 0.323, "relaxation_settled": true, "thickest_mixed_layer_angstrom": 0.0, "contact_atoms": 43, "contact_atoms_over_3.6_angstrom_from_the_semiconductors": 25, "structure_from_the_learned_potential": {"lattice_angstrom": [[5.11, 5.11, 0.0], [-5.11, 5.11, 0.0], [-3.104, -1.518, 28.958]], "species": ["Ga", "Ga", "Ga", "Ga", "Ga", "Ir", "Ir", "Ir", "Ir", "Ir", "Ga", "Ga", "Ga", "Ga", "B", "B", "B", "B", "N", "N", "N", "N", "N", "N", "N", "N", "B", "B", "B", "B", "B", "B", "B", "B", "N", "N", "N", "N", "N", "N", "N", "N", "B", "B", "B", "B", "B", "B", "B", "B", "N", "N", "N", "N", "N", "N", "N", "N", "B", "B", "B", "B", "B", "B", "B", "B", "N", "N", "N", "N", "N", "N", "N", "N", "B", "B", "B", "B", "B", "B", "B", "B", "N", "N", "N", "N", "N", "N", "N", "N", "B", "B", "B", "B", "B", "B", "B", "B", "N", "N", "N", "N", "N", "N", "N", "N", "B", "B", "B", "B", "B", "B", "B", "B", "N", "N", "N", "N", "N", "N", "N", "N", "B", "B", "B", "B", "B", "B", "B", "B", "N", "N", "N", "N", "N", "N", "N", "N", "B", "B", "B", "B", "B", "B", "B", "B", "N", "N", "N", "N", "N", "N", "N", "N", "B", "B", "B", "B", "Ga", "Ga", "Ga", "Ga", "Ir", "Ir", "Ir", "Ir", "Ir", "Ga", "Ga", "Ga", "Ga", "Ga", "Ir", "Ir", "Ir", "Ir", "Ir", "Ga", "Ga", "Ga", "Ga", "Ga", "Ir", "Ir", "Ir", "Ir", "Ir"], "cartesian_positions_angstrom": [[0.1, 4.944, -10.969], [1.052, 8.412, -10.62], [3.002, 4.126, -10.6], [-0.989, 1.808, -10.586], [-2.881, 6.033, -10.589], [-1.598, 3.941, -9.514], [1.553, 6.281, -9.518], [-5.102, 5.089, -9.124], [1.152, 2.674, -8.956], [-1.113, 7.506, -8.935], [-0.004, 5.102, -7.887], [2.788, 4.998, -7.812], [-2.79, 5.23, -7.788], [2.552, 7.664, -7.682], [2.562, 2.556, -7.217], [-5.102, 5.109, -7.125], [0.216, 2.533, -7.14], [-0.211, 7.672, -7.118], [0.012, 1.265, -6.326], [-0.006, 3.745, -6.328], [-0.014, 8.953, -6.324], [-2.564, 6.466, -6.3], [0.003, 6.457, -6.318], [2.566, 3.769, -6.314], [-2.596, 3.864, -6.276], [2.602, 6.354, -6.284], [-1.305, 3.83, -5.461], [1.31, 6.385, -5.464], [1.282, 3.837, -5.439], [-1.279, 6.384, -5.43], [3.807, 6.393, -5.404], [-3.802, 3.836, -5.399], [-3.797, 6.394, -5.38], [3.796, 3.829, -5.382], [-1.269, 5.108, -4.533], [1.274, 5.108, -4.533], [1.285, 7.663, -4.506], [3.837, 5.108, -4.501], [-1.284, 2.56, -4.512], [-1.273, 7.661, -4.503], [1.274, 2.563, -4.502], [-3.835, 5.122, -4.5], [5.114, 5.109, -3.603], [-0.008, 2.562, -3.614], [-2.549, 2.555, -3.612], [-2.552, 5.108, -3.616], [2.559, 2.557, -3.609], [2.554, 5.111, -3.613], [0.004, 5.11, -3.621], [0.004, 7.659, -3.61], [0.0, 1.278, -2.71], [0.0, 3.832, -2.71], [-2.555, 3.832, -2.71], [-2.555, 6.387, -2.71], [2.555, 3.832, -2.71], [2.555, 6.387, -2.71], [0.0, 6.387, -2.71], [0.0, 8.942, -2.71], [-3.832, 3.832, -1.807], [1.278, 1.278, -1.807], [3.832, 6.387, -1.807], [-1.278, 3.832, -1.807], [-1.278, 6.387, -1.807], [3.832, 3.832, -1.807], [1.278, 3.832, -1.807], [1.278, 6.387, -1.807], [-3.832, 5.11, -0.903], [1.278, 2.555, -0.903], [-1.278, 2.555, -0.903], [-1.278, 5.11, -0.903], [-1.278, 7.665, -0.903], [3.832, 5.11, -0.903], [1.278, 5.11, -0.903], [1.278, 7.665, -0.903], [-2.555, 2.555, 0.0], [-2.555, 5.11, 0.0], [5.11, 5.11, 0.0], [0.0, 2.555, 0.0], [0.0, 5.11, 0.0], [0.0, 7.665, 0.0], [2.555, 2.555, 0.0], [2.555, 5.11, 0.0], [-2.555, 3.832, 0.903], [-2.555, 6.387, 0.903], [0.0, 1.278, 0.903], [0.0, 3.832, 0.903], [0.0, 6.387, 0.903], [0.0, 8.942, 0.903], [2.555, 3.832, 0.903], [2.555, 6.387, 0.903], [3.832, 6.387, 1.807], [-1.278, 3.832, 1.807], [-3.832, 3.832, 1.807], [1.278, 1.278, 1.807], [1.278, 3.832, 1.807], [1.278, 6.387, 1.807], [-1.278, 6.387, 1.807], [3.832, 3.832, 1.807], [-1.278, 2.555, 2.71], [-1.278, 5.11, 2.71], [-3.832, 5.11, 2.71], [1.278, 2.555, 2.71], [1.278, 5.11, 2.71], [1.278, 7.665, 2.71], [-1.278, 7.665, 2.71], [3.832, 5.11, 2.71], [5.112, 5.1, 3.607], [0.001, 2.554, 3.604], [2.555, 7.662, 3.605], [-2.554, 5.111, 3.605], [2.558, 2.552, 3.604], [2.555, 5.104, 3.606], [0.0, 5.114, 3.605], [-0.0, 7.661, 3.606], [0.001, 3.838, 4.504], [0.003, 1.269, 4.504], [-2.556, 6.387, 4.507], [2.555, 3.825, 4.51], [0.0, 6.392, 4.512], [-2.556, 3.831, 4.508], [2.556, 6.384, 4.509], [-0.001, 8.929, 4.513], [3.839, 6.378, 5.398], [-3.83, 6.378, 5.402], [1.275, 3.838, 5.398], [-1.275, 8.925, 5.416], [-1.274, 3.838, 5.399], [1.277, 8.928, 5.416], [-1.278, 6.396, 5.414], [1.276, 6.398, 5.415], [1.269, 2.553, 6.29], [3.84, 5.096, 6.299], [-1.264, 2.553, 6.289], [1.278, 5.119, 6.296], [-3.828, 5.096, 6.309], [-1.274, 5.117, 6.309], [-1.282, 7.659, 6.329], [1.286, 7.666, 6.328], [0.002, 2.553, 7.174], [2.559, 5.108, 7.19], [-2.538, 2.553, 7.207], [0.007, 5.165, 7.21], [2.543, 2.554, 7.207], [-2.551, 5.105, 7.21], [0.005, 10.161, 7.214], [0.006, 7.662, 7.311], [2.464, 3.831, 8.066], [2.659, 6.386, 8.067], [-2.666, 6.396, 8.091], [-2.44, 3.819, 8.096], [0.009, 6.357, 8.11], [0.008, 8.968, 8.115], [0.0, 3.812, 8.133], [-0.004, 1.297, 8.141], [1.273, 3.85, 8.923], [3.838, 6.353, 8.936], [-3.857, 6.335, 8.958], [-1.249, 3.898, 8.96], [-1.376, 6.342, 9.585], [-3.72, 3.889, 9.608], [1.329, 6.222, 9.604], [3.798, 3.975, 9.61], [1.547, 3.95, 10.935], [3.55, 6.193, 10.946], [-1.3, 4.29, 10.965], [-3.813, 5.984, 10.97], [0.003, 7.63, 11.265], [-0.05, 2.544, 12.466], [-3.207, 3.783, 12.48], [-1.92, 6.538, 12.535], [3.908, 4.353, 12.573], [1.154, 5.742, 12.579], [0.218, 7.675, 13.968], [-1.162, 4.443, 13.906], [3.259, 6.405, 13.994], [1.834, 3.664, 13.961], [-3.941, 5.852, 13.991], [-3.05, 3.606, 15.341], [1.055, 5.66, 15.437], [-0.041, 2.504, 15.464], [4.162, 4.537, 15.382], [-1.984, 6.624, 15.397], [-0.101, 7.739, 16.731], [-0.951, 4.511, 16.734], [3.167, 6.371, 16.943], [1.984, 3.576, 16.872], [-3.983, 5.723, 16.952]]}, "structure_relaxed_in_r2scan": {"lattice_angstrom": [[5.11, 5.11, 0.0], [-5.11, 5.11, 0.0], [-2.917, -1.511, 29.005]], "species": ["Ga", "Ga", "Ga", "Ga", "Ga", "Ir", "Ir", "Ir", "Ir", "Ir", "Ga", "Ga", "Ga", "Ga", "B", "B", "B", "B", "N", "N", "N", "N", "N", "N", "N", "N", "B", "B", "B", "B", "B", "B", "B", "B", "N", "N", "N", "N", "N", "N", "N", "N", "B", "B", "B", "B", "B", "B", "B", "B", "N", "N", "N", "N", "N", "N", "N", "N", "B", "B", "B", "B", "B", "B", "B", "B", "N", "N", "N", "N", "N", "N", "N", "N", "B", "B", "B", "B", "B", "B", "B", "B", "N", "N", "N", "N", "N", "N", "N", "N", "B", "B", "B", "B", "B", "B", "B", "B", "N", "N", "N", "N", "N", "N", "N", "N", "B", "B", "B", "B", "B", "B", "B", "B", "N", "N", "N", "N", "N", "N", "N", "N", "B", "B", "B", "B", "B", "B", "B", "B", "N", "N", "N", "N", "N", "N", "N", "N", "B", "B", "B", "B", "B", "B", "B", "B", "N", "N", "N", "N", "N", "N", "N", "N", "B", "B", "B", "B", "Ga", "Ga", "Ga", "Ga", "Ir", "Ir", "Ir", "Ir", "Ir", "Ga", "Ga", "Ga", "Ga", "Ga", "Ir", "Ir", "Ir", "Ir", "Ir", "Ga", "Ga", "Ga", "Ga", "Ga", "Ir", "Ir", "Ir", "Ir", "Ir"], "cartesian_positions_angstrom": [[0.183, 4.944, -11.032], [0.889, 8.393, -10.685], [2.835, 4.087, -10.52], [-1.077, 1.83, -10.572], [-2.843, 5.986, -10.519], [-1.564, 4.006, -9.504], [1.604, 6.273, -9.52], [-5.142, 5.08, -9.125], [1.139, 2.637, -8.972], [-1.111, 7.484, -8.963], [0.009, 5.122, -7.859], [2.772, 5.024, -7.767], [-2.808, 5.211, -7.774], [2.569, 7.676, -7.694], [2.544, 2.549, -7.194], [-5.111, 5.106, -7.118], [0.234, 2.528, -7.132], [-0.232, 7.684, -7.123], [0.009, 1.265, -6.318], [0.003, 3.752, -6.344], [-0.017, 8.951, -6.318], [-2.563, 6.456, -6.307], [-0.0, 6.466, -6.334], [2.566, 3.76, -6.314], [-2.609, 3.865, -6.296], [2.612, 6.361, -6.294], [-1.306, 3.833, -5.47], [1.307, 6.393, -5.464], [1.282, 3.838, -5.434], [-1.281, 6.386, -5.429], [3.808, 6.39, -5.399], [-3.809, 3.827, -5.406], [-3.8, 6.394, -5.384], [3.799, 3.83, -5.382], [-1.274, 5.111, -4.54], [1.271, 5.112, -4.538], [1.28, 7.666, -4.515], [3.836, 5.103, -4.5], [-1.277, 2.56, -4.516], [-1.278, 7.666, -4.5], [1.276, 2.558, -4.504], [-3.83, 5.116, -4.512], [5.118, 5.11, -3.604], [-0.003, 2.561, -3.613], [-2.554, 2.555, -3.617], [-2.55, 5.108, -3.615], [2.554, 2.555, -3.602], [2.548, 5.112, -3.616], [-0.003, 5.11, -3.628], [0.005, 7.659, -3.612], [0.0, 1.278, -2.71], [0.0, 3.832, -2.71], [-2.555, 3.832, -2.71], [-2.555, 6.387, -2.71], [2.555, 3.832, -2.71], [2.555, 6.387, -2.71], [0.0, 6.387, -2.71], [0.0, 8.942, -2.71], [-3.832, 3.832, -1.807], [1.278, 1.278, -1.807], [3.832, 6.387, -1.807], [-1.278, 3.832, -1.807], [-1.278, 6.387, -1.807], [3.832, 3.832, -1.807], [1.278, 3.832, -1.807], [1.278, 6.387, -1.807], [-3.832, 5.11, -0.903], [1.278, 2.555, -0.903], [-1.278, 2.555, -0.903], [-1.278, 5.11, -0.903], [-1.278, 7.665, -0.903], [3.832, 5.11, -0.903], [1.278, 5.11, -0.903], [1.278, 7.665, -0.903], [-2.555, 2.555, 0.0], [-2.555, 5.11, 0.0], [5.11, 5.11, 0.0], [0.0, 2.555, 0.0], [0.0, 5.11, 0.0], [0.0, 7.665, 0.0], [2.555, 2.555, 0.0], [2.555, 5.11, 0.0], [-2.555, 3.832, 0.903], [-2.555, 6.387, 0.903], [0.0, 1.278, 0.903], [0.0, 3.832, 0.903], [0.0, 6.387, 0.903], [0.0, 8.942, 0.903], [2.555, 3.832, 0.903], [2.555, 6.387, 0.903], [3.832, 6.387, 1.807], [-1.278, 3.832, 1.807], [-3.832, 3.832, 1.807], [1.278, 1.278, 1.807], [1.278, 3.832, 1.807], [1.278, 6.387, 1.807], [-1.278, 6.387, 1.807], [3.832, 3.832, 1.807], [-1.278, 2.555, 2.71], [-1.278, 5.11, 2.71], [-3.832, 5.11, 2.71], [1.278, 2.555, 2.71], [1.278, 5.11, 2.71], [1.278, 7.665, 2.71], [-1.278, 7.665, 2.71], [3.832, 5.11, 2.71], [5.11, 5.112, 3.612], [0.0, 2.554, 3.608], [2.554, 7.66, 3.612], [-2.555, 5.113, 3.614], [2.555, 2.565, 3.611], [2.555, 5.113, 3.611], [-0.0, 5.118, 3.613], [0.0, 7.668, 3.611], [-0.006, 3.839, 4.505], [-0.003, 1.274, 4.513], [-2.548, 6.396, 4.508], [2.563, 3.839, 4.517], [-0.002, 6.4, 4.516], [-2.561, 3.83, 4.508], [2.552, 6.386, 4.518], [-0.001, 8.939, 4.512], [3.832, 6.384, 5.408], [-3.829, 6.386, 5.398], [1.274, 3.84, 5.397], [-1.27, 8.934, 5.428], [-1.282, 3.845, 5.4], [1.273, 8.936, 5.423], [-1.275, 6.4, 5.427], [1.272, 6.404, 5.426], [1.258, 2.558, 6.292], [3.839, 5.104, 6.315], [-1.262, 2.562, 6.29], [1.273, 5.119, 6.307], [-3.833, 5.108, 6.312], [-1.277, 5.121, 6.316], [-1.286, 7.666, 6.343], [1.289, 7.671, 6.343], [-0.004, 2.557, 7.175], [2.554, 5.114, 7.202], [-2.527, 2.554, 7.213], [0.0, 5.164, 7.219], [2.528, 2.556, 7.211], [-2.557, 5.109, 7.214], [0.005, 10.169, 7.221], [0.003, 7.666, 7.32], [2.451, 3.83, 8.094], [2.656, 6.392, 8.1], [-2.671, 6.4, 8.105], [-2.442, 3.82, 8.104], [0.006, 6.353, 8.139], [0.007, 8.978, 8.138], [0.006, 3.812, 8.134], [-0.006, 1.304, 8.139], [1.257, 3.87, 8.938], [3.85, 6.34, 8.944], [-3.868, 6.339, 8.952], [-1.244, 3.885, 8.947], [-1.363, 6.319, 9.586], [-3.735, 3.912, 9.597], [1.347, 6.263, 9.601], [3.778, 3.942, 9.592], [1.473, 4.008, 10.951], [3.616, 6.129, 10.96], [-1.371, 4.188, 10.954], [-3.75, 6.063, 10.959], [0.018, 7.661, 11.26], [-0.066, 2.549, 12.475], [-3.338, 3.899, 12.514], [-1.762, 6.375, 12.51], [3.718, 4.184, 12.57], [1.371, 5.926, 12.546], [0.108, 7.615, 14.002], [-1.222, 4.357, 13.952], [3.394, 6.268, 14.034], [1.689, 3.764, 14.031], [-3.85, 5.979, 13.962], [-3.177, 3.892, 15.322], [1.182, 5.727, 15.496], [-0.199, 2.546, 15.554], [4.064, 4.382, 15.488], [-2.035, 6.894, 15.4], [0.296, 7.767, 16.758], [-1.064, 5.021, 16.748], [3.291, 6.213, 17.063], [1.705, 3.5, 16.913], [-4.019, 5.73, 16.966]]}}], "notes_on_the_results": {"notes": ["the relaxation of cell 2 stopped before it had settled, so those values aren't a fully relaxed interface's", "the search could add or remove atoms at the chemical potentials given, as if from a reservoir, and the interface energy includes what that gained; had the two crystals been their only source, with pure elements left over, the same cells would give 4.32 J/m², or less if those elements reacted in turn"]}, "run_times": ["structure search with the learned potential PET-MAD, 3 runs (129 to 187 atoms): 833 to 1,041 s each on 16 vCPUs (AMD EPYC).", "r²SCAN relaxation in our DFT code, 3 runs (129 to 187 atoms): 272 to 559 s each on 16 vCPUs (Intel Xeon).", "r²SCAN single point in our DFT code (144 atoms): 778 s on 16 vCPUs (Intel Xeon).", "r²SCAN single point in our DFT code, 2 runs (129 to 187 atoms): 193 to 250 s each on 16 vCPUs (Intel Xeon)."]}